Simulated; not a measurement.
{"formula": "Hf5Sn3", "space_group": "P6_3/mcm", "property": "relaxed structure and ground state", "method": {"name": "revPBE+D3", "program": "dft", "in_general": "The crystal is relaxed with density functional theory in a plane-wave PAW code, using revPBE+D3, with spin. That is revPBE, a GGA functional, with the D3(BJ) correction for dispersion forces. DFT starts from a learned potential's guess (PET-MAD or PET-OMat) where that lies near the starting structure, and from the starting structure too where the guess goes far. A few collinear magnetic orders are tried wherever a moment survives, and the relaxation keeps the starting symmetry unless such an order lowers it. All this is at 0 K, for perfectly ordered crystals, without zero-point energy, spin–orbit coupling or a Hubbard U."}, "structure": {"cell": {"a": 8.347, "c": 5.648}, "sites": [["Hf", "4d", "1/3", "2/3", 0], ["Hf", "6g", 0.2415, 0, 0.25], ["Sn", "6g", 0.6058, 0, 0.25]], "relaxed_in": "revPBE+D3", "starting_structure": "a measured one from the Crystallography Open Database", "before_relaxation": {"space_group": "P6_3/mcm", "cell": {"a": 8.376, "c": 5.737}, "sites": [["Hf", "4d", "1/3", "2/3", 0], ["Hf", "6g", 0.24, 0, 0.25], ["Sn", "6g", 0.615, 0, 0.25]]}}, "values": {"volume_Å3_per_atom": 21.3, "density_g_per_cm3": 12.17, "formation_energy_eV_per_atom": -0.455, "band_gap_eV": 0.0, "magnetic_order": "none"}, "measured": ["Measured at an unlisted temperature: a = 8.376 Å and c = 5.737 Å (Monatshefte für Chemie 91, 1174, 1960; COD 1523285). The relaxed volume is 2.2% smaller. In the measured cell, the relaxed fractional coordinates put every atom within 0.08 Å of its measured place."], "notes_on_the_results": {"notes": ["Relaxed Hf₅Sn₃: space group P6_3/mcm, 16 atoms in the primitive cell, 21.30 Å³ per atom, 12.17 g/cm³", "Neighbours: Hf1 has 8 Hf (2 at 2.82 and 6 at 3.53 Å) and 6 Sn at 2.93 Å. Hf2 has 5 Sn (2 at 2.87, 1 at 3.04 and 2 at 3.10 Å) and 10 Hf (4 at 3.47, 2 at 3.49 and 4 at 3.53 Å). Sn has 9 Hf at 2.87 to 3.10 Å and 2 Sn at 3.33 Å.", "Formation energy: −0.455 eV per atom, from hcp Hf (space group P6_3/mmc) and white Sn (space group I4_1/amd; revPBE+D3 puts this form 96 meV per atom lower than grey Sn).", "Magnetism: no moments. No lower state came from starting with parallel spins.", "Band gap (revPBE+D3): none, so it is a metal. The density of states at the Fermi level, averaged over about 0.1 eV, is 0.50 per eV per atom."]}, "run_times": {"this_calculation": ["revPBE+D3 single point, 5 runs (16 atoms): from 14 s (36 k-points, spin-polarised) to 17 s (324 k-points) on 4 vCPUs, summing to 79 s.", "revPBE+D3 relaxation (16 atoms, 175 k-points, 6 steps): 9 s on 16 vCPUs (AMD EPYC).", "revPBE+D3 single point with band energies (16 atoms, 175 k-points, bands at 78 k-points): 46 s on 16 vCPUs (AMD EPYC).", "s-dftd3, D3 dispersion energies at several volumes (16 atoms): 1 s on 4 vCPUs (AMD EPYC).", "Together these used 20 vCPU-minutes."]}}